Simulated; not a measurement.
{"step": "CH3C(O)CHC(O)CH2O* + O* → CH3C(O)CHC(O)CHO* + OH*", "face": "Cu(111)", "about": "Part of a network of reactions for the thermal atomic layer deposition of Cu on itself. The slab was cut from the crystal at rev-vdW-DF2's lattice (a = 3.608 Å), and is 6.2 Å thick, with its lowest 50% of atoms held. In rev-vdW-DF2's tests of this slab with Cl, CO and an adatom, a finer k-mesh than the energies' moved an energy of adsorption by up to 0.02 eV (1.4%), a wider cell (where the site was the same) by 0.03 eV (2.2%), and more held layers by 0.04 eV (3.0%), where the percentages are of those energies' mean size.", "method": "Plane-wave PAW DFT in our DFT code. rev-vdW-DF2 made the structures and vibrations, from starts that learned potentials proposed, and r²SCAN+rVV10, optB88-vdW and RPBE are single points on those structures. optB88-vdW is close kin to rev-vdW-DF2, so their agreement shows little, and RPBE has no dispersion, so it binds large fragments too weakly. A star marks what is adsorbed. Each fragment is alone in its cell on a clean face, where a film that grows is crowded and rough. Energies are electronic, with no zero-point energy unless they say so. The slab is Cu64, with its lowest 32 atoms held, in a cell of 0.90 nm² by 25 Å, with a dipole correction. Its k-mesh is 2×2 shifted for structures and 4×4 shifted for energies, which are extrapolated from a Gaussian smearing of 0.2 eV. Each energy had a search for lower electronic states. rev-vdW-DF2's also tested for a magnet, and the other methods have spin only where it found one. Wavenumbers are with the slab held still, so by the reduced mass the stretch of a bond to one of its atoms is too low, by up to about half where that atom is much the lighter. Reactants and products are each at their lowest found, and apart, from runs that aren't among those timed here. Atoms count as bonded within 1.22 times the sum of their covalent radii plus 0.1 Å, and hollows of different stacking aren't told apart.", "search": "The learned potential PET-MAD began 18 scans and 40 guesses with the bonds half made, and refined the lowest, which it also tried at 24 other places. Another learned potential climbed from 32 copies of the lowest tops. DFT tried 4 of the lowest paths, and a lower one may exist. Moves between sites and conformers are taken to be faster than the step. One calculator jumped between all these structures, which is the likely cause of any warning on its trajectory's energy.", "known_errors": ["Against 15 barriers of small molecules on Ru, Rh, Ir and NiAl, derived from measurements (three are those of functionals that match molecular beams, one of them RPBE), the mean absolute error was 0.41 eV (46% of the mean size) in rev-vdW-DF2, 0.50 (55%) in r²SCAN+rVV10, 0.35 (39%) in optB88-vdW and 0.16 (18%) in RPBE. On average rev-vdW-DF2 put the 7 from the gas 0.56 eV (77%) too low, the 5 splittings on the surface 0.29 eV (31%) too low and the 3 recombinations 0.28 eV (22%) too high. In rev-vdW-DF2, 29 differences between them of over 0.2 eV (0.87 on average) were 58% off, and 86% had the right sign. So rev-vdW-DF2 missed our pass mark (0.2 eV and 25%, with differences under 50% off and 85% right in sign). RPBE met it. Trends between faces are barely tested. No measured case had a halogen, a precursor or a large ligand, or was on Mo or a silicide.", "A random 162 steps were searched again on PET-MAD alone, about three times as hard and from another seed. In rev-vdW-DF2 its top was over 0.1 eV lower (about 14% of a typical barrier) in 24, and that much higher in 11. Only 10 of the lower ones were converged saddles that lead to the products, and those were at most 0.5 eV lower.", "As a test of the program alone, VASP made r²SCAN+rVV10 single points on the same structures for 1099 steps of smaller fragments without spin. Its barriers differed from our DFT code's by a mean 0.004 eV (0.6% of their mean size), and by at most 0.03."], "outcome": "The top is a saddle that was converged on DFT's forces, with a negative curvature along its mode. DFT relaxations from its two sides gave the structures before and after it. Those could stop at 0.05 eV/Å, so either may be a shelf and no true minimum.", "top_above_the_reactants_eV": {"rev-vdW-DF2": 0.72, "r²SCAN+rVV10": 0.89, "optB88-vdW": 0.76, "RPBE": 0.68, "range": "0.21 eV, 28% of their mean size (0.17 eV without RPBE)"}, "reaction_energy_eV": {"rev-vdW-DF2": -0.19, "r²SCAN+rVV10": -0.22, "optB88-vdW": -0.09, "RPBE": -0.04, "range": "0.18 eV, 133% of their mean size (0.13 eV without RPBE)", "signs": "agree"}, "rates": {"about": "By transition-state theory, at kT/h over the highest in free energy of the top and the two sides, with no tunnelling, diffusion or count of equivalent paths. Where two fragments meet, a constant is per site, and is to be multiplied by both coverages. The adsorbate's atoms vibrate harmonically on a rigid slab, with imaginary modes and those under 50 cm⁻¹ raised to that, which understates the entropy of what is loosely bound.", "°C": [200, 300, 400], "forward": {"rev-vdW-DF2_zero_point_change_to_the_top_eV": -0.16, "rev-vdW-DF2_prefactor_over_the_top_at_300_°C_per_s": "4.8e+12", "log10_rate_constant_per_s": {"rev-vdW-DF2": [6.6, 7.7, 8.5], "r²SCAN+rVV10": [4.9, 6.3, 7.3], "optB88-vdW": [6.2, 7.4, 8.2], "RPBE": [7.0, 8.1, 8.8], "range": [2.1, 1.8, 1.5], "range_without_RPBE": [1.7, 1.4, 1.2]}}, "backward": {"rev-vdW-DF2_zero_point_change_to_the_top_eV": -0.08, "rev-vdW-DF2_prefactor_over_the_top_at_300_°C_per_s": "3.6e+12", "log10_rate_constant_per_s": {"rev-vdW-DF2": [3.7, 5.2, 6.3], "r²SCAN+rVV10": [1.6, 3.5, 4.8], "optB88-vdW": [4.3, 5.8, 6.7], "RPBE": [5.7, 6.9, 7.7], "range": [4.1, 3.4, 2.9], "range_without_RPBE": [2.7, 2.3, 1.9]}}}, "in_rev-vdW-DF2": {"apart": {"CH3C(O)CHC(O)CH2O*": "O to 2 Cu; O to 1 Cu; O to 3 Cu", "O*": "O to 3 Cu", "CH3C(O)CHC(O)CHO*": "O to 1 Cu (×2); C to 1 Cu (×3); O to 2 Cu", "OH*": "O to 3 Cu"}, "along_the_path": {"before": {"eV_against_the_top_on_the_structures_mesh": -0.54, "parting_C11–H12_Å": 1.1, "forming_H12–O15_Å": 2.63, "bonded": "O to 1 Cu; O to 2 Cu (×2); O to 3 Cu"}, "top": {"eV_against_the_top_on_the_structures_mesh": 0.0, "parting_C11–H12_Å": 1.3, "forming_H12–O15_Å": 1.34, "bonded": "O to 2 Cu (×2); O to 1 Cu; O to 3 Cu"}, "after": {"eV_against_the_top_on_the_structures_mesh": -0.79, "parting_C11–H12_Å": 2.58, "forming_H12–O15_Å": 0.97, "bonded": "O to 2 Cu; O to 1 Cu (×2); O to 3 Cu"}}, "at_the_top": {"bonds_to_the_slab_Å": {"O6–Cu(s)": [2.08, 2.12], "O10–Cu(s)": [1.99, 2.18], "O14–Cu(s)": [1.95], "O15–Cu(s)": [1.92, 1.95, 1.97]}, "own_bonds_Å": {"C1–C5": 1.5, "C5–O6": 1.31, "C5–C7": 1.39, "C7–C9": 1.42, "C9–O10": 1.3, "C9–C11": 1.48, "C11–H12": 1.3, "C11–O14": 1.34}, "bader_charge_e": -2.02, "bader_charges_e": {"C1": 0.02, "C5": 0.67, "O6": -1.14, "C7": -0.04, "C9": 0.69, "O10": -1.13, "C11": 0.5, "O14": -1.05, "O15": -0.99}, "work_function_eV": {"clean": 5.02, "with_it": 4.56}, "d_band_centre_of_the_bonded_atoms_when_clean_eV": -2.44, "largest_move_of_a_slab_atom_Å": 0.19, "wavenumbers_cm-1": "1183i 48 69 95 102 134 165 171 200 241 264 310 351 377 386 395 442 524 550 607 696 732 762 898 928 955 997 1003 1129 1158 1182 1200 1260 1313 1323 1345 1403 1413 1436 1492 2904 2917 2982 3043 3089", "structure_Å": "C1 0.00 0.00 3.55; H2 0.38 -0.45 4.47; H3 0.85 0.25 2.89; H4 -0.50 0.95 3.79; C5 -0.95 -0.90 2.82; O6 -1.50 -0.39 1.74; C7 -1.18 -2.21 3.26; H8 -0.59 -2.56 4.11; C9 -1.97 -3.18 2.58; O10 -2.81 -2.83 1.67; C11 -1.68 -4.62 2.76; H12 -0.51 -4.55 2.20; H13 -1.43 -4.91 3.80; O14 -2.38 -5.53 2.07; O15 0.39 -4.50 1.21; Cu(s) -2.17 -1.49 0.06; Cu(s) -0.86 0.72 0.11; Cu(s) -3.48 -3.77 0.05; Cu(s) -2.20 -5.97 0.18; Cu(s) 0.38 -6.02 0.04; Cu(s) -0.83 -3.69 -0.11; Cu(s) 1.75 -3.67 0.09"}}, "run_times": ["a search for a fragment's poses with the learned potential PET-MAD (78 atoms): 785 s on 16 vCPUs (Intel Xeon).", "a search for a step's saddles with the learned potential PET-MAD (79 atoms): 1,051 s on 16 vCPUs (AMD EPYC).", "rev-vdW-DF2 search for a saddle and its ends in our DFT code, with the learned potential PET-MAD choosing the steps, 2 runs (79 atoms): 846 to 1,810 s each on 16 vCPUs (Intel Xeon).", "rev-vdW-DF2 relaxation of a slab in our DFT code (64 atoms): 33 s on 16 vCPUs (AMD EPYC).", "rev-vdW-DF2 single point on a slab in our DFT code, with a search for lower electronic states, 3 runs (64 to 79 atoms): 22 to 527 s each on 16 vCPUs (AMD EPYC).", "r²SCAN+rVV10 single point on a slab in our DFT code, with a search for lower electronic states, 2 runs (64 to 79 atoms): 201 to 210 s each on 16 vCPUs (AMD EPYC).", "optB88-vdW single point on a slab in our DFT code, with a search for lower electronic states, 2 runs (64 to 79 atoms): 73 to 166 s each on 16 vCPUs (Intel Xeon).", "RPBE single point on a slab in our DFT code, with a search for lower electronic states, 2 runs (64 to 79 atoms): 50 to 134 s each on 16 vCPUs (AMD EPYC, Intel Xeon).", "searches for saddles and their ends with a learned potential, and not DFT (79 atoms): 24 s on one shared H100.", "rev-vdW-DF2 force constants of an adsorbate by finite differences in our DFT code, 3 runs (79 atoms): 582 to 1,560 s each on 16 vCPUs (AMD EPYC, Intel Xeon)."]}